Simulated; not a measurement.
{"formula": "FePd4In", "space_group": "C2/m", "property": "magnetocrystalline anisotropy and orbital moments", "method": {"name": "r²SCAN with spin–orbit coupling, in the projected form, by second variation, summed by tetrahedra", "program": "dft", "known_error": "On 20 ferromagnetic metals in our tests, given their measured structures and orders, it had the measured easy direction for 16 and the anisotropy constant within a factor of two for 10, but another order can reverse its sign. r²SCAN has no unique form for spins that can tilt. On 60 random magnets with small cells, in the DFT code but with smearing, older PAW data and coarser k-meshes, the spin–orbit part in its multicollinear form, which we trust less, differed from the projected form's by a median of 21%, and had the other sign for 6. In the projected form, second variation came within 10% of self-consistent runs for 56 of the 58 of those that had both."}, "notes": ["The anisotropy field is 2K/M, the magnetic hardness is √(K/μ₀M²), and the bound on the energy product is for a coercivity as large as that field.", "The anisotropy is for 0 K, and includes the dipolar energy. We haven't tested the orbital moments against measurements.", "An element's sites are numbered as they come in the structure.", "The remaining notes are on the crystal's structure and ground state.", "r²SCAN puts the magnetic metals Cr, Fe and Co too low in energy beside many of their compounds, so one that has been made can seem unstable, most of all where that element is among its competing phases.", "r²SCAN can give a metal moments that are too large, or that the real one lacks, and can choose the wrong order."], "values": {"anisotropy_constant_MJ_per_m3": 0.33, "anisotropy_energy_meV_per_magnetic_atom": 0.19, "easy_axis": "b", "hard_axis": "[0.41 0 1]", "direction_is_clear_of_the_k_point_error": true, "anisotropy_field_T": 1.8, "magnetic_hardness_parameter": 1.38, "bound_on_the_energy_product_kJ_per_m3": 43, "spin_magnetisation_T": 0.47, "orbital_moments_μB": {"spins along b": {"Fe": 0.064, "Pd1": 0.013, "Pd2": 0.016}, "spins along [1 0 −0.19]": {"Fe": 0.065, "Pd1": 0.01, "Pd2": 0.014}}}, "structure": {"cell": {"a": 4.711, "b": 8.596, "c": 4.686, "beta": 104.01}, "sites": [["Fe", "2a", 0, 0, 0], ["Pd", "4g", 0, 0.3352, 0], ["Pd", "4h", 0, 0.1603, 0.5], ["In", "2d", 0, 0.5, 0.5]], "relaxed_in": "r²SCAN", "starting_structure": "a calculated one from the Alexandria database"}, "ground_state": {"method": "r²SCAN", "program": "dft", "energy_above_hull_meV_per_atom": 75, "magnetic_order": "ferromagnetic"}, "notes_on_the_results": {"notes": ["Spin–orbit coupling is added to the collinear state by second variation. In r²SCAN the spin moments within atomic spheres are Fe 3.44, Pd1 0.12, Pd2 0.11 μB.", "The easiest direction is b. Spins along [1 0 −0.19] cost 0.190 meV per magnetic atom more, and along [0.41 0 1], the hardest, 0.401. The barrier between the first two is K = 0.330 MJ/m³, to within about 0.036 from the k-points and how they are summed.", "In meV per magnetic atom, the energy along [1 0 −0.19] less that along b is made of +0.160 from spin–orbit coupling in second variation with smearing, +0.030 from removing the smearing and −0.001 from the dipolar fields between the atoms (without a sample's shape). Half the change in each element's spin–orbit energy is Fe −0.053, Pd +0.207, In −0.006. That splits what two elements cause together equally between them, and would add up to the first part if second order were exact.", "Orbital moments are means over a site's atoms, projected on orthogonalised (Löwdin) atomic orbitals, in second variation, and positive where parallel to the atom's spin.", "The dipolar part is summed over the spin density of the run without spin–orbit coupling. It leaves out each atom's field on itself, taking an atom to be all the points that lie nearest to it.", "In its projected form, r²SCAN sees the spin density only along the direction that is being tested, so a tilt of the spins away from that direction has no exchange field.", "The finest k-mesh has 3,456 points. The directions' energies are summed on it by tetrahedra, which have no smearing but converge more slowly with the k-mesh. The density, the spin and orbital moments and the elements' shares have a Gaussian smearing of 0.1 eV. The PAW data and the cutoff, of 561 eV, are the defaults of the DFT code."]}, "run_times": {"this_property": ["r²SCAN single point (6 atoms, 432 k-points, spin-polarised): 26 s on 4 vCPUs (Intel Xeon).", "NumPy and SciPy, dipolar sum over the spin density: 3 s on 4 vCPUs (Intel Xeon).", "r²SCAN single point with force-theorem magnetic anisotropy, continued from the converged state (6 atoms, 432 k-points, 3,456-point k-mesh for the non-self-consistent bands, spin-polarised): 4.3 min on 4 vCPUs (Intel Xeon).", "Together these used 19 vCPU-minutes."]}}